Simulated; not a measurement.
{"formula": "BaLa2Se4", "space_group": "I-42d", "property": "piezoelectric response", "method": {"name": "r²SCAN+rVV10, from the Berry phases and stresses of strained cells, the Born charges and the vibrations at Γ, at 0 K, with the response to a field in r²SCAN", "program": "dft", "known_error": "In our tests of r²SCAN on three crystals like wurtzite, d₃₃ was 2 to 20% from the measured one, and a soft crystal's coefficients, or those whose electrons' and atoms' parts largely cancel, can be much further off."}, "notes": ["The coefficients are the independent ones of one domain, in Voigt's notation, with x along a and y in the plane of a and b. e is for a held strain, and d for a free crystal. Both change sign in the inverted crystal.", "The remaining notes are on the crystal's structure and ground state.", "The gap in r²SCAN+rVV10 is typically 20 to 30% too narrow, by our tests."], "values": {"largest_longitudinal_e_C_per_m2": 0.34, "largest_longitudinal_d_pC_per_N": 6.4, "largest_shear_d_pC_per_N": 11.2, "size_of_hydrostatic_d_pC_per_N": 0.0, "largest_longitudinal_g_mV_m_per_N": 36.6, "largest_thickness_coupling_k2_percent": 0.7, "largest_shear_thickness_coupling_k2_percent": 1.9, "largest_clamped_film_e31f_C_per_m2": 0.39, "largest_harvesting_figure_GPa": 0.85, "e_C_per_m2": {"e14": -0.32, "e36": -0.25}, "d_pC_per_N": {"d14": -11.2, "d36": -11.0}, "elastic_constants_GPa": {"C11": 112, "C12": 34.8, "C13": 28.9, "C33": 118, "C44": 28.3, "C66": 22.9}}, "structure": {"cell": {"a": 9.277, "c": 9.211}, "sites": [["Ba", "4a", 0, 0, 0], ["La", "8d", 0.373, 0.25, 0.125], ["Se", "16e", 0.0775, 0.1694, 0.3107]], "relaxed_in": "r²SCAN+rVV10", "starting_structure": "a calculated one from the Materials Project"}, "ground_state": {"method": "r²SCAN+rVV10", "program": "dft", "energy_above_hull_meV_per_atom": 0, "magnetic_order": "none"}, "notes_on_the_results": {"notes": ["The longitudinal e is largest in size along (x, y, z) = (0.58, 0.58, 0.58), at −0.34 C/m². Of that, −0.16 comes from the electrons with the atoms held, and −0.18 from the atoms' shifts.", "A plate's most nearly longitudinal thickness vibration has a coupling k² of up to 0.7%, with the plate's normal along (x, y, z) = (0.58, 0.58, 0.57). Along it, the static permittivity with the cell held is 19.5, and the stiffness against stretching is 94 GPa. A shear thickness vibration's k² is up to 1.9%, with the normal along the lattice's [110]. Its motion is along (x, y, z) = (0.00, 0.00, 1.00), with an e of 0.32 C/m² in size and a stiffness at zero field of 28.3 GPa. The static permittivity along that normal is 20.5.", "In a film that its substrate holds in the plane, the transverse coefficient e₃₁,f, which is the charge on its faces for a stretch in the plane, is up to 0.39 C/m² in size, with the film's normal along (x, y, z) = (0.40, 0.83, 0.40). With that normal, e₃₁,f is +0.39 C/m² for a stretch along (x, y, z) = (−0.69, −0.02, 0.73), against +0.09 for one across that. Of the +0.39, +0.18 comes from the electrons with the atoms held, and +0.21 from the atoms' shifts. The harvesting figure e₃₁,f²/ε is up to 0.85 GPa, with the normal along (x, y, z) = (0.41, 0.82, 0.41), where the film's relative permittivity is 20.2.", "In size, the largest longitudinal d is 6.4 pC/N, along (x, y, z) = (0.58, 0.58, 0.58). The largest voltage coefficient g of a plate with electrodes on its faces, which is d over the free crystal's permittivity, both along its normal, is 36.6 mV m/N, along (x, y, z) = (0.57, 0.57, 0.60). The largest shear coefficient of any cut is 11.2 pC/N in size, with the field along a, and the shear in the plane normal to the field. The crystal isn't polar, so an equal pressure on all sides gives no polarisation."]}, "run_times": {"this_property": ["r²SCAN+rVV10 finite-difference Γ-point phonons with their ground state (14 atoms, 32 k-points): 64 s on 16 vCPUs (AMD EPYC).", "r²SCAN DFPT permittivity and Born charges with their ground state (14 atoms, 32 k-points, further k-points of its own for the field's response): 33 s on 16 vCPUs (AMD EPYC).", "r²SCAN+rVV10 single point with Berry-phase polarisation, 5 runs (14 atoms, 3×3×3 k-mesh): 23 to 30 s each on 4 vCPUs (Intel Xeon), summing to 2.2 min.", "Together these used 35 vCPU-minutes."]}}